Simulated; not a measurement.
{"formula": "Sb2F7", "space_group": "P2_1/m", "property": "point defect", "of": {"defect": "Cl on F's site", "site": ["F", "4f", 0.0905, 0.0091, 0.7829]}, "method": {"name": "r²SCAN+rVV10 supercell at one k-point, searched from several starting structures in PBEsol, relaxed in VASP, given its energies by single points in our DFT code, corrected for its size, and set against HSE06's band edges", "program": "VASP 6.6.1 for the supercells' structures, with our DFT code for their energies, our DFT code for the band edges and the permittivity, and pydefect 0.10.1 for the correction", "known_error": "This sort of defect wasn't checked systematically, but donors' levels deeper than 0.1 eV were 0.4 eV from measured ones on average, and anion vacancies' 0.6 eV; formation energies were 0.5 eV off for Schottky and Frenkel pairs, nearly all in halides, and a like calculation of neutral oxygen vacancies was 0.8 eV off. All those tests but the oxygen vacancies' had VASP's energies for the supercells, and not our DFT code's. The cells weren't relaxed again in our DFT code, which would usually change the energies only slightly."}, "notes": ["An electron that might trap itself beside it wasn't sought. Only the nearest neighbours are listed, so longer bonds may be left out. HSE06 often makes so wide a gap too narrow, by a few tenths of an eV or, in the widest, by over 2 eV, so levels may lie further from one edge or both than is given, and one just inside the true gap may be missed. The edges' error also passes into the formation energies of charged states, and of those with a shallow or localised carrier.", "The remaining notes are on the crystal's structure and ground state.", "The gap of a halide in r²SCAN+rVV10 is typically 25 to 35% too narrow, by our tests."], "caution": "Some of these results are doubtful; see the notes after them.", "structure": {"cell": {"a": 4.664, "b": 10.726, "c": 10.687, "beta": 95.44}, "sites": [["Sb", "2e", 0.0788, 0.25, 0.4776], ["Sb", "2e", 0.6478, 0.25, 0.0795], ["Sb", "4f", 0.3055, 0.5608, 0.2274], ["F", "2e", 0.3424, 0.25, 0.624], ["F", "2e", 0.3667, 0.25, 0.935], ["F", "2e", 0.8087, 0.25, 0.3344], ["F", "2e", 0.8511, 0.25, 0.7868], ["F", "4f", 0.0905, 0.0091, 0.7829], ["F", "4f", 0.1367, 0.6246, 0.4476], ["F", "4f", 0.2434, 0.5803, 0.0414], ["F", "4f", 0.2955, 0.1241, 0.4062], ["F", "4f", 0.367, 0.129, 0.1512]], "relaxed_in": "r²SCAN+rVV10", "starting_structure": "a calculated one from the Materials Project"}, "values": {"host_band_gap_eV": 5.35, "stable_charges": [2, 0], "further_charges_may_be_stable": true, "transition_levels": [{"charges": "+2/0", "above_valence_band_eV": 1.6, "below_conduction_band_eV": 3.75}], "formation_energy_with_fermi_level_at_valence_band_top_eV": {"+2": -2.31, "0": 0.89}, "formation_energy_with_fermi_level_in_mid_gap_eV": 0.89, "growth_for_these_energies": {"favours_the_defect": "most", "chemical_potentials_from_elements_at_0_K_eV": {"Cl": -1.2, "F": -2.61}, "in_equilibrium_with": ["Cl₂ gas at 1000 K and 1 bar", "solid SbF₃ from the Materials Project"]}}, "ground_state": {"method": "r²SCAN+rVV10", "program": "our DFT code", "energy_above_hull_meV_per_atom": 0, "magnetic_order": "none"}, "notes_on_the_results": {"notes": ["Charges from +2 to −2 were calculated, in a supercell of 108 atoms whose images lie 10.7 Å apart. There, at one mean-value k-point, away from Γ, VASP relaxed 19 defect structures with PBEsol, and then, with r²SCAN+rVV10, the best at each charge that the defect held. A relaxation stops, often at its first step in the second functional, once it is predicted to gain under 4 meV more in the first or 8 meV in the second, and that gain is counted. One that runs out of steps may have up to 50 meV left. The size correction (after Kumagai and Oba) uses a static permittivity of 5 to 45 by axis. Of three sites it is on the one that is lowest at a charge of 0, by 0.20 and 0.32 eV in PBEsol. Its other charges were started only there, and on another site its levels may differ. Of the nine sites that F has, only three were calculated.", "Aligned by the mean electrostatic potential, HSE06's valence-band top lies 0.54 eV below r²SCAN+rVV10's, and its conduction-band bottom 0.46 eV above r²SCAN+rVV10's, whose gap is 4.35 eV with the supercell's settings. These values leave out spin–orbit coupling, which hardly changes the ground state's gap. Unless it is said below, a deep level stays put while those edges move, so its depth changes by that edge's shift.", "The formation energies and levels are from single points in our DFT code with r²SCAN+rVV10, at the same k-point, on the structures that VASP relaxed: the perfect cell's and the defect's at charges of +2, +1, 0, −1 and −2, and also as the trapped hole distorts it. The elements' energies are our DFT code's too, as the chemical potentials are. The structures, the spins, the orbitals that decide which states count and the relaxation that follows a capture are VASP's. So are r²SCAN's own gap and band edges above.", "The level (+2/0) takes more than one electron at once (negative U), and there the charge +1 lies 0.10 eV higher with its hole self-trapped (and its self-interaction taken out).", "At a charge of 0, it has 1 Sb at 2.36 Å, where F had 1 Sb at 1.92 Å. At a charge of +2, it has 1 Sb at 2.26 Å, where F had 1 Sb at 1.92 Å (of which 1 Sb is now 3.44 Å away), and lies 1.3 Å off the site. At a charge of −2, it has 2 Sb at 2.50 to 2.81 Å and 3 F at 2.94 to 3.03 Å, where F had 2 Sb at 1.92 to 2.88 Å and 3 F at 2.82 to 2.96 Å, and lies 0.3 Å off the site, and 2 F atoms have moved 0.7 to 0.9 Å off their sites.", "The following capture's numbers are only for information, and aren't settled, since one of its two states is never stable. At a charge of +1 the defect can capture an electron from the conduction-band bottom, which frees 3.85 eV. The atoms then move, by 4.8 amu^½ Å in mass-weighted distance, and give 1.45 eV to phonons, so the emission peaks at 2.40 eV. Of that relaxation, 0.48 eV is the correction for the cell's size, mostly for the ions' polarisation beyond it. The motion and its forces are only those within the cell. By the forces that set off that motion, the phonons' mean energy is 50 meV, and so the Huang–Rhys factor is 29. That makes the band 0.64 eV wide at half its height in the cold, and 0.73 eV at 300 K. The two states' parabolas cross 1.00 eV up, which is the classical barrier to capture without light. Any error in HSE06's gap passes into these energies. This capture is at the level (+1/0), 1.50 eV above the valence-band top and 3.85 eV below the conduction-band bottom. That isn't among the levels above, since the state at a charge of +1 misses being stable by 0.10 eV where it comes nearest. In that state the hole traps itself. 36% of its orbital is on one Sb, with 20% on one Cl and 17% in all on two F nearby. The Sb's 4 bonds to F, of 1.94 to 2.25 Å, shorten by between 0.04 and 0.15 Å, and its bond to Cl, of 2.92 Å, shortens by 0.28 Å. Another bond of 2.15 Å, between one F and one Sb, lengthens by 0.21 Å.", "At a charge of −2, but for the move of the conduction-band bottom to HSE06's, electrons are bound hardly more deeply than in the perfect crystal, if at all, and may lie on the host. So that charge isn't counted. Whether a charge more negative than 0 is stable isn't known, since that turns on an energy that this method can't give.", "These numbers aren't settled, and are only for information. With the Fermi level at the valence-band top, the formation energy came out at 5.16 eV at a charge of −1 and 7.51 eV at −2. Counted from the valence-band top, the runs put the level (0/−2) at 3.31 eV.", "With the Fermi level at the valence-band top, the formation energy is −0.61 eV at a charge of +1. By these runs that charge is never stable.", "Cl₂ and F₂ are taken as no richer than at 1000 K and 1 bar, and all else is at 0 K. With the Fermi level less than 1.15 eV above the valence-band top its energy is below zero, so it would form until it had pushed the Fermi level back."]}, "run_times": {"this_property": ["Our DFT code, r²SCAN single point, 2 runs (36 atoms): 13 s (20 k-points) and 61 s (72 k-points) on 4 vCPUs.", "Our DFT code, r²SCAN single point with band energies (36 atoms, 20 k-points, bands at 75 k-points): 3 s on one H100 GPU.", "Our DFT code, r²SCAN single point with band energies, 2 runs (36 atoms): 31 s (20 k-points, bands at 10 k-points) and 81 s (48 k-points, bands at 4 k-points) on 4 vCPUs.", "Our DFT code, HSE06 single point (36 atoms, 12 k-points): 99 s on 16 vCPUs (AMD EPYC).", "Our DFT code, r²SCAN DFPT Γ-point phonons, permittivity and Born charges with their ground state (36 atoms, 20 k-points, further k-points of its own for the field's response): 93 s on 16 vCPUs (AMD EPYC).", "pydefect, finite-size charge corrections, 29 runs: 2 to 18 s each on 4 vCPUs, summing to 2.4 min.", "Our DFT code, r²SCAN+rVV10 single point, 7 runs (108 atoms, 1 k-point): from 38 s to 1.8 min (charged cell) on 4 vCPUs (Intel Xeon), summing to 8.9 min.", "Our DFT code, r²SCAN+rVV10 single point with band energies, 2 runs (36 atoms, 48 k-points): 57 s (bands at 4 k-points) and 61 s (bands at 13 k-points) on 4 vCPUs (Intel Xeon).", "Its runs, timed or not, include those on the perfect crystal, and any on an element, but not those behind its hull of competing phases."]}}